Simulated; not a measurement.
{"formula": "FeSi4As4", "space_group": "P1", "property": "point defect", "of": {"defect": "S on As's site", "site": ["As", "1a", 0.1617, 0.0223, 0.3142]}, "method": {"name": "HSE06 supercell at one k-point, with the atoms held where r²SCAN left them after a search in PBEsol, and corrected for its size", "program": "VASP 6.6.1, with our DFT code for the band gap and the permittivities, and pydefect 0.10.1 for the correction"}, "notes": ["This method can miss carriers that trap themselves on low-spin Co in its oxides, so it may miss one on Fe here, and a shallow level may in truth be deep.", "Only the nearest neighbours are listed, so longer bonds may be left out.", "A shallow level's depth isn't the hybrid's own, since the model takes its mass and permittivity from the study in r²SCAN. HSE06 may make the gap of a non-magnetic compound of Fe far too wide, as it does pyrite's by over 1 eV, so levels may lie nearer one edge or both than is given.", "The remaining notes are on the crystal's structure and ground state.", "r²SCAN puts the magnetic metals Cr, Fe and Co too low in energy beside many of their compounds, so one that has been made can seem unstable, most of all where that element is among its competing phases.", "The gap in r²SCAN is typically 20 to 30% too narrow, by our tests."], "caution": "Some of these results are doubtful; see the notes after them.", "structure": {"cell": {"a": 5.073, "b": 5.781, "c": 6.3, "alpha": 85.16, "beta": 68.42, "gamma": 70.17}, "sites": [["Fe", "1a", 0, 0, 0], ["Si", "1a", 0.2402, 0.3536, 0.4351], ["Si", "1a", 0.3345, 0.6206, 0.8926], ["Si", "1a", 0.6936, 0.7943, 0.2132], ["Si", "1a", 0.8551, 0.98, 0.7082], ["As", "1a", 0.1617, 0.0223, 0.3142], ["As", "1a", 0.3335, 0.2321, 0.7744], ["As", "1a", 0.6372, 0.4163, 0.1194], ["As", "1a", 0.7621, 0.6573, 0.5694]], "relaxed_in": "r²SCAN", "starting_structure": "a calculated one from the Alexandria database"}, "values": {"host_band_gap_eV": 1.75, "stable_charges": [1, 0], "transition_levels": [{"charges": "+1/0", "above_valence_band_eV": 1.71, "below_conduction_band_eV": 0.03, "kind": "shallow donor"}]}, "ground_state": {"method": "r²SCAN", "program": "our DFT code", "energy_above_hull_meV_per_atom": 82, "magnetic_order": "none"}, "notes_on_the_results": {"notes": ["Charges from +1 to −1 were calculated, in a supercell of 54 atoms whose images lie 9.8 Å apart. There, at one mean-value k-point, away from Γ, VASP relaxed 14 defect structures with PBEsol, and then, with r²SCAN, the best at each charge that the defect held. A relaxation stops, often at its first step in the second functional, once it is predicted to gain under 4 meV more in the first or 8 meV in the second, and that gain is counted. One that runs out of steps may have up to 50 meV left. The size correction (after Kumagai and Oba) uses a static permittivity of 18 to 21 by axis. Of three sites it is on the one that is lowest at a charge of +1, by 0.03 and 0.18 eV in PBEsol. Its other charges were started only there, and on another site its levels may differ. Of the four sites that As has, only three were calculated.", "VASP then ran HSE06 on three of the defect's structures and on the perfect cell, with the atoms held. Those are the states that were stable in r²SCAN or might become so, and the hybrid hasn't tested any other charge. The valence-band top is the perfect cell's highest level, moved by r²SCAN's step from its k-point to the true top, and the gap of 1.7 eV is HSE06's by our DFT code.", "As the Fermi level rises through the gap, the defect's charge goes from +1 to 0. (+1/0) is shallow: no deeper state of its electron was found, and a hydrogen-like model with a calculated band mass of 0.9 free-electron masses binds it by roughly 0.033 eV. No negative state was found to be stable in the gap (though the crossing (+1/−1) lies only 0.08 eV inside the conduction band).", "Counting from the valence-band top, the study from r²SCAN's energies, in the same gap, has (+1/0) shallow, about 0.033 eV from the conduction-band bottom by a hydrogen-like model.", "At a charge of +1, it has 3 Si at 2.21 to 2.47 Å and 1 Fe at 2.43 Å, where As had 3 Si at 2.32 to 2.44 Å and 1 Fe at 2.43 Å.", "At a charge of 0, HSE06 leaves a force of 0.7 eV/Å, net of any in the perfect cell, on an atom of a localised state that misses being stable by 0.04 eV, so that state might gain up to some tenths of an eV by relaxing."], "on_the_method": {"known_error": "Twenty donors' levels were 0.13 eV from measured ones on average, but the eight deeper than 0.1 eV were 0.3 off and the worst 1.2."}}, "run_times": {"this_property": ["Our DFT code, r²SCAN single point (9 atoms, 75 k-points): 14 s on 4 vCPUs (AMD EPYC).", "Our DFT code, HSE06 single point with band energies (9 atoms, 120 k-points, bands at 8 k-points): 4.3 min on 16 vCPUs (AMD EPYC).", "Our DFT code, r²SCAN single point with band energies (9 atoms, 150 k-points, bands at 4 k-points): 14 s on 4 vCPUs (AMD EPYC).", "Our DFT code, r²SCAN DFPT Γ-point phonons, permittivity and Born charges with their ground state (9 atoms, 150 k-points, further k-points of its own for the field's response): 55 s on 16 vCPUs (AMD EPYC).", "pydefect, finite-size charge corrections, 15 runs: 2 to 3 s each on 4 vCPUs (AMD EPYC), summing to 34 s.", "Its runs, timed or not, include those on the perfect crystal, and the semilocal search for the defect's structures."]}}